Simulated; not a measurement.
{"formula": "Mg2(PO4)(OH)·3H2O", "space_group": "P2_1/c", "property": "band gap under pressure", "method": {"name": "r²SCAN, from cells of slightly less and more volume with the shape and atoms relaxed, at 0 K", "program": "dft", "known_error": "In our tests of r²SCAN on nine mostly stiff crystals without moments, the gap's dE/d ln V was on average 1.0 eV from the measured one and its dE/dP 7 meV per GPa, though a soft crystal's error per GPa can be many times that."}, "notes": ["The remaining notes are on the crystal's structure and ground state.", "The gap in r²SCAN is typically 20 to 30% too narrow, by our tests."], "structure": {"cell": {"a": 4.704, "b": 12.91, "c": 10.42, "beta": 104.59}, "sites": [["Mg", "4e", 0.051, 0.0103, 0.1552], ["Mg", "4e", 0.0609, 0.7111, 0.5013], ["H", "4e", -0.0107, 0.1811, 0.7574], ["H", "4e", 0.0491, 0.1117, 0.4143], ["H", "4e", 0.3146, 0.1813, 0.84], ["H", "4e", 0.3436, 0.1708, 0.4537], ["H", "4e", 0.3849, 0.6059, 0.8526], ["H", "4e", 0.4337, 0.5653, 0.5251], ["H", "4e", 0.4432, 0.0083, 0.6796], ["P", "4e", 0.4011, 0.6776, 0.2765], ["O", "4e", 0.1226, 0.1469, 0.8357], ["O", "4e", 0.1692, 0.1552, 0.4851], ["O", "4e", 0.2089, 0.5797, 0.2389], ["O", "4e", 0.2259, 0.5639, 0.5166], ["O", "4e", 0.2603, 0.7461, 0.8572], ["O", "4e", 0.2898, 0.1465, 0.142], ["O", "4e", 0.3619, 0.5346, 0.8212], ["O", "4e", 0.4162, 0.7326, 0.1464]], "relaxed_in": "r²SCAN", "starting_structure": "a measured one from the Crystallography Open Database"}, "values": {"gap_slope_with_pressure_meV_per_GPa": 95.4, "gap_slope_with_log_volume_eV": -5.19, "least_direct_gap_slope_with_log_volume_eV": -5.19, "hydrostatic_bulk_modulus_GPa": 54.4}, "ground_state": {"method": "r²SCAN", "program": "dft", "energy_above_hull_meV_per_atom": 0, "band_gap_eV": 5.87, "magnetic_order": "none"}, "notes_on_the_results": {"notes": ["With 2% less and more volume (steps of 0.02 in ln V), and the shape and atoms relaxed, the pressure changes by +1.14 and −1.04 GPa, which is a bulk modulus of 54.4 GPa. Each 1% of volume changes a by 0.22%, b by 0.40% and c by 0.42%, and the angles too.", "The r²SCAN gap changes by +104 meV when squeezed and by −104 meV when stretched, so dE/d ln V is −5.19 eV and dE/dP is 95.4 meV per GPa.", "The gap stays direct, so the least direct gap has nearly the same slope."]}, "run_times": {"this_property": ["r²SCAN relaxation in a fixed cell, 9 runs (72 atoms, 81 k-points): from 28 s (4 steps) to 2.6 min (6 steps) on 16 vCPUs, summing to 9.2 min.", "r²SCAN single point with band energies, 3 runs (72 atoms, 20 k-points, bands at 33 k-points): 9 to 40 s each on 16 vCPUs, summing to 67 s.", "Together these used 2.8 vCPU-hours."]}}